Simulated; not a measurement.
{"formula": "TaPd8", "space_group": "I4/mmm", "property": "Bader charges", "method": {"name": "r²SCAN, with Bader's analysis of the density", "program": "our DFT code", "known_error": "In our tests on over 100 crystals, our DFT code's and VASP's mean charges of an element differed by 0.01 e in the median, and by about 0.3 e at most, in perchlorates, where our DFT code's match a calculation with all the electrons."}, "notes": ["Sites are numbered by element in the order of the structure's list, and are given only where an element's atoms differ by 0.05 e or more.", "A Bader charge is not an oxidation state: in a salt it's usually smaller, and in an alloy it also counts how the atoms share the space.", "Our own script averages the atoms' charges, and gives any maximum of the density on a bond between two like atoms of a non-metal or metalloid to those atoms.", "Electrons between the atoms, as in an electride, count as an atom's unless the density has a maximum there.", "The values leave out spin–orbit coupling."], "values": {"mean_charges_e": {"Ta": 1.72, "Pd": -0.22}, "charges_of_unlike_sites_e": {"Pd1": -0.25, "Pd2": -0.18}, "mean_basin_volumes_Å3": {"Ta": 12.4, "Pd": 15.4}}, "structure": {"cell": {"a": 8.293, "c": 3.933}, "sites": [["Ta", "2a", 0, 0, 0], ["Pd", "8h", 0.3366, 0.3366, 0], ["Pd", "8i", 0.329, 0, 0]], "relaxed_in": "r²SCAN", "starting_structure": "a calculated one from the Open Quantum Materials Database"}, "ground_state": {"method": "r²SCAN", "program": "our DFT code", "energy_above_hull_meV_per_atom": 0, "magnetic_order": "none"}, "run_times": {"this_property": ["Our DFT code, r²SCAN single point with Bader charges (9 atoms, 648 k-points): 23 s on 4 vCPUs (AMD EPYC)."]}}